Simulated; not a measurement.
{"material": "amorphous Al₂Ti₂O₇ on 4H-SiC", "family": "amorphous insulators on GaN and silicon carbide", "design": {"channel": "4H-SiC", "host": "Ti", "guest": "Al", "share": 0.5, "nitrogen": 0}, "what": "one cell of amorphous Al₂Ti₂O₇", "formula": "Al20Ti20O70", "method": "Quenched from the melt with the learned potential PET-MAD, which also gave the vibrations, and relaxed with its cell in r²SCAN (our DFT code). The gap with vibrations is from one snapshot, so its difference from the gap at rest is noisy. A gap is at Γ. It passes over one filled level for every 20 anions, and up to as many empty ones that are spread over fewer than ten atoms. The optical permittivity is from r²SCAN in VASP.", "check_against_measurements": {"summary": "Barriers for holes were compared with 18 photoemission values from three groups, mostly of simple oxides on GaN. A change of insulator within one group's values was 0.63 eV off, against 1.03 eV for predicting no change, but among the metal oxides alone it was hardly better than predicting no change. Barriers for electrons failed the same check (1.6 eV off, no better than no change), and oxynitrides, the interface's own dipole and the other properties are unchecked.", "properties": {"barrier for holes": {"bar": "missed, with an error in a change of 0.63 eV, where 0.5 was allowed and predicting no change gives 1.03", "least_change_taken_as_resolved": "0.65 eV"}}, "failed": {"barrier for electrons": "an error in a change of 1.63 eV, against a bar of 0.50 and 1.60 for predicting no change"}}, "known_limit": "Against 12 measured cases on GaN and SiC, ten of this method's conduction edges were within about 0.8 eV, as often high as low. MgO's was about 3 eV too low, and that of an oxide of Al and Ti 1.5 eV too high. So a change in the barrier for electrons between insulators was no better than predicting none.", "caveats": ["By our own rule, a cell is partly crystallised if its cations' strongest Bragg peak is over half a perfect crystal's. Glassy ones have 0.15 to 0.4 of it, and some lie between.", "The hybrid's gaps of these glasses can miss those of real films by about 2 eV either way. Silica's is 9.9 eV against a measured 8.9 (Afanas'ev and Stesmans, 2000), and MgO's barriers on GaN are 2.3 eV for holes and 0.1 for electrons, against a measured 1.2 and 2.8 (Supardan and colleagues, 2019)."], "quench_ps": 13.8, "partly_crystallised": false, "density_g_cm3": 3.217, "optical_permittivity_zz": 3.78, "gap_ev": {"r2scan": 3.376, "hse06": 4.623, "dielectric_dependent_pbe0": 5.538, "dielectric_dependent_pbe0_with_vibrations": 5.494}, "cations": {"Al": {"anions_around": 4.65, "median_bond_angstrom": 1.811}, "Ti": {"anions_around": 5.5, "median_bond_angstrom": 1.93}}, "largest_force_left_ev_angstrom": 0.046, "structure_from_learned_potential": {"lattice_angstrom": [[11.11, 0.0, 0.0], [0.0, 11.11, 0.0], [0.0, 0.0, 11.11]], "sites_fractional": [["Al", 0.1509, 0.857, 0.3113], ["O", 0.717, 0.4175, 0.3246], ["O", 0.6133, 0.6714, 0.8732], ["Ti", 0.6741, 0.5196, 0.9481], ["O", 0.8441, 0.792, 0.0443], ["Ti", 0.4584, 0.002, 0.9247], ["O", 0.5219, 0.803, 0.2134], ["O", 0.4964, 0.7875, 0.464], ["Ti", 0.8454, 0.0978, 0.5566], ["O", 0.5229, 0.4033, 0.4875], ["O", 0.9288, 0.35, 0.3926], ["O", 0.2917, 0.7672, 0.1028], ["O", 0.2007, 0.2046, 0.3569], ["Ti", 0.6702, 0.3936, 0.5874], ["O", 0.7683, 0.4447, 0.0784], ["Al", 0.9142, 0.8692, 0.9022], ["O", 0.303, 0.8673, 0.587], ["Ti", 0.2951, 0.2766, 0.6887], ["O", 0.253, 0.1256, 0.592], ["O", 0.5591, 0.3339, 0.1601], ["Ti", 0.3855, 0.8751, 0.1691], ["O", 0.5704, 0.575, 0.3042], ["O", 0.7727, 0.2597, 0.5269], ["Ti", 0.7368, 0.5531, 0.2159], ["O", 0.4252, 0.2018, 0.7528], ["Al", 0.9997, 0.4567, 0.2976], ["O", 0.3225, 0.9695, 0.0165], ["Al", 0.2112, 0.8517, 0.9943], ["O", 0.0381, 0.5368, 0.8066], ["Ti", 0.3987, 0.304, 0.0874], ["O", 0.9244, 0.8015, 0.3766], ["O", 0.0169, 0.3338, 0.9482], ["Ti", 0.9464, 0.3407, 0.5674], ["Al", 0.0296, 0.0003, 0.1096], ["Ti", 0.6016, 0.694, 0.7142], ["O", 0.5892, 0.3807, 0.9318], ["Al", 0.932, 0.9635, 0.372], ["Al", 0.2145, 0.3634, 0.3086], ["O", 0.9088, 0.5703, 0.2362], ["O", 0.0586, 0.9003, 0.9887], ["O", 0.7974, 0.5254, 0.8445], ["O", 0.9127, 0.0327, 0.8505], ["Al", 0.4291, 0.5414, 0.5938], ["O", 0.7531, 0.867, 0.8638], ["O", 0.4737, 0.1715, 0.9856], ["Ti", 0.5623, 0.2311, 0.8433], ["Al", 0.3355, 0.7714, 0.4594], ["O", 0.0067, 0.1438, 0.0537], ["O", 0.9318, 0.2768, 0.7488], ["O", 0.1904, 0.2931, 0.8025], ["Al", 0.6836, 0.9588, 0.7595], ["Al", 0.6801, 0.7819, 0.9873], ["O", 0.0722, 0.7645, 0.2031], ["Al", 0.1068, 0.6782, 0.7977], ["O", 0.912, 0.9377, 0.5527], ["O", 0.5984, 0.0676, 0.8307], ["Al", 0.1369, 0.1176, 0.4806], ["O", 0.8408, 0.0948, 0.3937], ["O", 0.7774, 0.704, 0.6742], ["O", 0.0907, 0.9845, 0.4047], ["O", 0.0055, 0.1727, 0.5516], ["Ti", 0.7055, 0.291, 0.0853], ["Ti", 0.5996, 0.7381, 0.3384], ["O", 0.9694, 0.7537, 0.8033], ["O", 0.3332, 0.6107, 0.4862], ["O", 0.7931, 0.2278, 0.1976], ["O", 0.6358, 0.3108, 0.7127], ["O", 0.7106, 0.0246, 0.6175], ["Ti", 0.1456, 0.6088, 0.5163], ["Al", 0.5994, 0.9092, 0.5249], ["O", 0.3684, 0.3728, 0.2717], ["O", 0.0925, 0.3723, 0.1979], ["O", 0.342, 0.4212, 0.6447], ["O", 0.4042, 0.0657, 0.2474], ["O", 0.4301, 0.6731, 0.7027], ["Ti", 0.8855, 0.591, 0.7249], ["O", 0.9773, 0.6449, 0.5648], ["Al", 0.2541, 0.1135, 0.2297], ["Al", 0.3147, 0.7816, 0.7246], ["O", 0.2423, 0.2188, 0.1122], ["Al", 0.0953, 0.2769, 0.0704], ["O", 0.6238, 0.9681, 0.3671], ["Al", 0.78, 0.2612, 0.355], ["O", 0.5929, 0.5483, 0.6282], ["O", 0.6048, 0.2235, 0.3619], ["O", 0.0786, 0.4107, 0.6156], ["O", 0.4801, 0.0338, 0.5304], ["Ti", 0.9132, 0.7647, 0.2011], ["O", 0.5851, 0.8567, 0.6816], ["O", 0.7487, 0.7171, 0.2624], ["Ti", 0.5361, 0.4008, 0.3253], ["O", 0.1594, 0.7427, 0.4322], ["O", 0.6634, 0.6349, 0.0744], ["O", 0.7554, 0.213, 0.9431], ["O", 0.1658, 0.9877, 0.1935], ["Ti", 0.8676, 0.7778, 0.5325], ["O", 0.7123, 0.7925, 0.4795], ["O", 0.8289, 0.4638, 0.615], ["Al", 0.0566, 0.3776, 0.7979], ["O", 0.3117, 0.8569, 0.3237], ["O", 0.2238, 0.7669, 0.8614], ["Al", 0.3607, 0.0103, 0.6328], ["O", 0.1947, 0.6699, 0.6672], ["O", 0.1355, 0.4834, 0.3862], ["O", 0.3476, 0.4134, 0.0055], ["Ti", 0.9127, 0.1877, 0.8963], ["O", 0.3789, 0.9435, 0.7812], ["O", 0.5496, 0.8883, 0.9956], ["Ti", 0.5212, 0.0847, 0.3705], ["O", 0.9208, 0.9483, 0.2112]]}, "structure_after_r2scan": {"lattice_angstrom": [[11.026, 0.05, -0.516], [0.05, 10.679, -0.099], [-0.516, -0.099, 11.496]], "sites_fractional": [["Al", 0.1469, 0.8612, 0.3161], ["O", 0.712, 0.4188, 0.3259], ["O", 0.5986, 0.6599, 0.8802], ["Ti", 0.6731, 0.511, 0.9476], ["O", 0.8458, 0.7829, 0.0411], ["Ti", 0.4716, 0.0032, 0.9347], ["O", 0.5079, 0.8162, 0.2099], ["O", 0.5026, 0.7866, 0.4649], ["Ti", 0.8598, 0.0907, 0.566], ["O", 0.5276, 0.4245, 0.4887], ["O", 0.927, 0.3472, 0.3808], ["O", 0.2705, 0.7665, 0.1047], ["O", 0.1998, 0.2131, 0.3534], ["Ti", 0.6771, 0.3906, 0.5927], ["O", 0.7505, 0.4274, 0.0847], ["Al", 0.9096, 0.8469, 0.9054], ["O", 0.3182, 0.8784, 0.5932], ["Ti", 0.2804, 0.288, 0.6852], ["O", 0.2543, 0.1335, 0.5856], ["O", 0.5476, 0.3545, 0.1589], ["Ti", 0.3615, 0.8809, 0.1799], ["O", 0.5634, 0.5854, 0.2986], ["O", 0.7826, 0.2663, 0.5214], ["Ti", 0.717, 0.5529, 0.2141], ["O", 0.4202, 0.1828, 0.7391], ["Al", 0.9926, 0.4567, 0.2925], ["O", 0.3328, 0.9682, 0.0192], ["Al", 0.215, 0.8534, 0.9832], ["O", 0.0514, 0.5199, 0.7917], ["Ti", 0.3892, 0.31, 0.0861], ["O", 0.9173, 0.8152, 0.3731], ["O", 0.0147, 0.3302, 0.9359], ["Ti", 0.9535, 0.3468, 0.5456], ["Al", 0.0238, 0.9938, 0.1043], ["Ti", 0.6244, 0.704, 0.7301], ["O", 0.5685, 0.3876, 0.9085], ["Al", 0.923, 0.9766, 0.3471], ["Al", 0.2138, 0.3744, 0.3059], ["O", 0.8954, 0.5714, 0.2325], ["O", 0.0571, 0.8978, 0.9842], ["O", 0.801, 0.5308, 0.856], ["O", 0.8672, 0.0116, 0.8526], ["Al", 0.445, 0.5429, 0.5985], ["O", 0.7451, 0.8228, 0.8495], ["O", 0.5004, 0.1802, 0.9937], ["Ti", 0.5638, 0.2308, 0.8261], ["Al", 0.3417, 0.7789, 0.4694], ["O", 0.9943, 0.1434, 0.0491], ["O", 0.9362, 0.2376, 0.7461], ["O", 0.2092, 0.2861, 0.8152], ["Al", 0.7122, 0.9665, 0.7709], ["Al", 0.6804, 0.7716, 0.9861], ["O", 0.0635, 0.76, 0.2142], ["Al", 0.1228, 0.667, 0.7914], ["O", 0.9312, 0.933, 0.576], ["O", 0.6051, 0.0624, 0.8353], ["Al", 0.1392, 0.127, 0.4714], ["O", 0.828, 0.0888, 0.4009], ["O", 0.794, 0.7015, 0.6633], ["O", 0.0819, 0.9955, 0.3918], ["O", 0.0091, 0.176, 0.5377], ["Ti", 0.6721, 0.271, 0.0809], ["Ti", 0.5978, 0.7582, 0.3371], ["O", 0.9807, 0.7373, 0.8125], ["O", 0.3352, 0.6117, 0.4932], ["O", 0.756, 0.2062, 0.1994], ["O", 0.6415, 0.2913, 0.7025], ["O", 0.7253, 0.0332, 0.6277], ["Ti", 0.1519, 0.6165, 0.5136], ["Al", 0.6055, 0.9134, 0.5331], ["O", 0.3637, 0.3784, 0.2701], ["O", 0.0832, 0.3781, 0.1936], ["O", 0.3612, 0.4234, 0.6573], ["O", 0.3967, 0.0721, 0.2521], ["O", 0.4482, 0.6818, 0.6987], ["Ti", 0.8866, 0.5847, 0.7436], ["O", 0.9847, 0.6328, 0.5402], ["Al", 0.2472, 0.1236, 0.2308], ["Al", 0.3274, 0.7885, 0.7264], ["O", 0.2341, 0.2215, 0.1096], ["Al", 0.0855, 0.2817, 0.0671], ["O", 0.6126, 0.9679, 0.374], ["Al", 0.7659, 0.2536, 0.3539], ["O", 0.6126, 0.5442, 0.6514], ["O", 0.5947, 0.2319, 0.3657], ["O", 0.1024, 0.3737, 0.622], ["O", 0.4848, 0.0436, 0.5356], ["Ti", 0.9043, 0.7573, 0.2042], ["O", 0.5992, 0.8661, 0.6805], ["O", 0.7376, 0.7254, 0.2588], ["Ti", 0.5322, 0.4121, 0.3277], ["O", 0.1606, 0.7575, 0.4403], ["O", 0.6567, 0.6307, 0.0735], ["O", 0.7509, 0.2292, 0.9352], ["O", 0.1646, 0.9881, 0.1927], ["Ti", 0.8791, 0.7755, 0.5269], ["O", 0.7193, 0.7995, 0.4775], ["O", 0.8466, 0.4537, 0.6288], ["Al", 0.0624, 0.3518, 0.792], ["O", 0.3084, 0.8594, 0.3328], ["O", 0.2372, 0.7676, 0.8567], ["Al", 0.3784, 0.0301, 0.6476], ["O", 0.2014, 0.6729, 0.6664], ["O", 0.1314, 0.4848, 0.3864], ["O", 0.3333, 0.4272, 0.0117], ["Ti", 0.8992, 0.1841, 0.8939], ["O", 0.3897, 0.9434, 0.7909], ["O", 0.5748, 0.8955, 0.0007], ["Ti", 0.5103, 0.09, 0.3821], ["O", 0.9127, 0.9551, 0.1959]]}, "run_times": ["r²SCAN and HSE06 on the channel's crystal in our DFT code (8 atoms): 8 s on 16 vCPUs (Intel Xeon).", "melt, quench and vibrations of the glass with PET-MAD, 6 runs (110 atoms): 818 to 1,363 s each on 4 vCPUs (Intel Xeon).", "r²SCAN relaxation of the glass in our DFT code, 6 runs (110 atoms): 114 to 442 s each on 16 vCPUs (AMD EPYC, Intel Xeon).", "levels of the glass in our DFT code, once with HSE06 and twice with dielectric-dependent PBE0, 6 runs (110 atoms): 258 to 387 s each on 16 vCPUs (AMD EPYC, Intel Xeon).", "melt and quench of the insulator on the channel with PET-MAD, 10 runs (290 atoms): 735 to 1,549 s each on 16 vCPUs (AMD EPYC, Intel Xeon).", "r²SCAN relaxation of the stack in our DFT code, 10 runs (386 atoms): 196 to 386 s each on 16 vCPUs (AMD EPYC)."]}